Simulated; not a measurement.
{"formula": "YbTi2Al20", "space_group": "Fd-3m", "property": "plasma frequency and Fermi velocity", "method": {"name": "r²SCAN", "program": "The DFT code and BoltzTraP2 26.3.1", "known_error": "In our tests on 28 metals, its plasma frequencies missed the measured ones by 13% in the median and were mostly too high, most of all in the magnets Fe and FeSn, at 1.7 and 2.6 times the measured."}, "notes": ["BoltzTraP2 interpolated the bands from 511 irreducible k-points. The sums over the Fermi surface are at 300 K, without spin–orbit coupling. The plasma frequency is Drude's, unscreened. All electrons are taken to have one mean free path λ, which isn't calculated. Correlations that make electrons heavier are left out.", "The remaining notes are on the crystal's structure and ground state.", "r²SCAN binds trivalent Yb too weakly, by about 0.6 eV for each Yb atom beyond its usual error, and divalent YbCl₂ by 0.4, in our tests against measurement. It also puts Yb's filled 4f levels too high, which narrows the gap of a compound of divalent Yb or closes it."], "values": {"plasma_frequency_eV": 2.77, "rms_fermi_velocity_1e5_m_per_s": 3.65, "resistivity_times_mean_free_path_1e-16_ohm_m2": 26.8}, "structure": {"origin_choice": 2, "cell": {"a": 14.552}, "sites": [["Yb", "8a", 0.125, 0.125, 0.125], ["Ti", "16d", 0.5, 0.5, 0.5], ["Al", "16c", 0, 0, 0], ["Al", "48f", 0.4864, 0.125, 0.125], ["Al", "96g", 0.0596, 0.0596, 0.3245]], "relaxed_in": "r²SCAN", "starting_structure": "a measured one from the Crystallography Open Database"}, "ground_state": {"method": "r²SCAN", "program": "dft", "energy_above_hull_meV_per_atom": 0, "magnetic_order": "none"}, "notes_on_the_results": {"notes": ["On their own k-mesh, these sums have 0.37 states per eV and atom at the Fermi level."]}, "run_times": {"this_property": ["r²SCAN single point with band energies, 11 runs (46 atoms, 4×4×4 k-mesh): from 14 s (bands at 10 k-points) to 1.8 min (bands at 511 k-points) on 16 vCPUs (AMD EPYC), summing to 11 min.", "BoltzTraP2, band interpolation and Boltzmann transport, 6 runs (46 atoms): from 3 s (12 bands, 10 irreducible k-points) to 10 s (13 bands, 511 irreducible k-points) on 4 vCPUs (Intel Xeon), summing to 30 s.", "Together these used 3.0 vCPU-hours."]}}